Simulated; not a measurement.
{"material": "amorphous SiO₂/largely crystalline HfO₂ with an oxide layer of 75% Lu and 25% Al", "family": "dipole layers between amorphous silica and largely crystalline hafnia", "design": {"dopant": "Al", "codopant": "Lu", "share": 75}, "added_cations_1e14_per_cm2": {"Al": 1.81, "Lu": 5.44}, "method": "Learned potentials made this structure. NEP89 quenched the two films, and PET-MAD relaxed them, and then, with every mass set to 25 u, melted the middle of the stack at 5000 K, held it at 3200 K for 4.5 ps, cooled it to 1400 K in 9 ps and then to 100 K, and relaxed it. r²SCAN at 500 eV (PAW, Γ point, dipole correction) then relaxed it for up to 12 steps, towards 0.12 eV/Å. Atoms tagged 0 stayed where the potentials put them, and those tagged 2 moved as one body. The undoped stacks' and crystalline oxides' values were calculated beforehand in the DFT code, with the same PAW files. A threshold shift is the vacuum step of a blank, which is the same stack with a layer of HfO₂, less this stack's.", "check_against_measurements": "This method missed its check: for six elements, differences between mean shifts were 0.32 V off, where 0.25 was allowed and predicting no change gives 0.44. That supports a large change's direction, and not its size. The other quantities are unchecked. Measured with Al alone, in other stacks: +40 mV for each 10¹⁴/cm² (Suarez-Segovia et al., IEEE Electron Device Letters), and +0.12 V for 0.56 nm of its oxide (Zheng et al., IEEE Transactions on Electron Devices, 2022). No measured shift was compared for Lu.", "limits": "There is no silicon channel, gate metal or fixed charge, and the layer was put at the interface by hand. The potentials have no explicit long-range electrostatics. PET-MAD's energies favour large dipoles more than r²SCAN's do, so it probably exaggerates differences between layers. The slab's free faces can set its gap. The melt's height is fixed by an assumed volume for each oxide, which the added thickness mostly repeats.", "note": "This is one small glass. Its step scatters from glass to glass by 0.6 to 1.2 V, depending on the layer, so only the mean of many is a prediction. A state's shares are as the DFT code divides it among the atoms, and another division would give other shares.", "zero_of_the_shifts": "The blank only adds HfO₂ to HfO₂, which should shift nothing, yet its vacuum step lies 0.26 ± 0.05 V from that of the stack with no layer, for an unknown cause. So the zero of these shifts is unsure by about that much, and those from the blank were mostly more negative than the measured ones. This layer's mean shift is negative from the blank and positive from the stack with no layer, so the calculation doesn't show which way it moves a threshold.", "threshold_shift_of_all_cells_V": {"mean": -0.116, "standard_error": 0.075, "cells": 128, "mean_from_the_stack_with_no_layer": 0.149}, "r2SCAN": {"vacuum_step_hafnia_less_silica_eV": -0.079, "slab_gap_eV": 3.457, "highest_filled_state_shares": {"O": 0.91, "Si": 0.0, "Hf": 0.04, "Al": 0.0, "Lu": 0.05}, "lowest_empty_state_shares": {"O": 0.62, "Si": 0.13, "Hf": 0.11, "Al": 0.01, "Lu": 0.13}, "threshold_shift_V": -1.547, "largest_force_left_eV_per_angstrom": 0.067, "dopants": {"Al": {"effective_coordination_number": 4.34, "oxygen_bond_angstrom": 1.777, "share_of_its_oxygens_on_Si": 0.33, "share_of_its_oxygens_on_Hf": 0.44}, "Lu": {"effective_coordination_number": 5.19, "oxygen_bond_angstrom": 2.199, "share_of_its_oxygens_on_Si": 0.54, "share_of_its_oxygens_on_Hf": 0.42}}, "Si_O_Si_bridges": 40, "oxygens_on_one_Si": 16, "O_O_bonds": 0}, "structure_from_the_learned_potentials": {"cell_angstrom": [10.5, 10.5, 29.0], "elements": "O Si O O O O O O O O O O O Si Si Si O O Si Si O O O O Si Si O Si Si O Si O Si O O O O Si O Si Si O O O Si O O O O O Si O O O O O O O Si O Si O Si O O Si Si Si Si O O O O Hf O O O Hf O O O Hf O O Hf O O Hf Hf O O Hf O O O O Hf O O O O Hf Hf O Hf O Hf Hf O Hf O O O Hf O O Hf O O Hf O O O Hf Hf O Hf O O O O Hf Hf O O Hf O O O O O Hf O O Al O O Lu O Al Lu O Lu Lu O O Lu O O Lu O O O O", "tags": "10011000111011110011001000001110011011000111110101101001111000011100110012112122211122112221111112212122222121121222112122112111221221122111222111111111111111111111", "positions_angstrom": [[7.275, 9.117, 11.883], [8.002, 7.991, 6.133], [7.133, 3.147, 7.504], [7.895, 6.521, 9.59], [0.417, 5.066, 12.414], [8.863, 3.274, 5.596], [6.727, 7.056, 5.746], [1.797, 2.548, 8.583], [9.722, 6.282, 14.805], [2.961, 5.575, 11.422], [3.455, 7.842, 10.021], [3.029, 1.208, 6.669], [9.767, 10.32, 12.209], [5.935, 10.029, 11.984], [7.851, 4.295, 13.121], [5.533, 5.371, 16.39], [7.755, 9.486, 5.471], [6.931, 1.698, 5.247], [8.594, 6.979, 13.913], [3.111, 10.07, 16.136], [6.109, 5.636, 7.879], [7.339, 0.576, 7.607], [0.136, 3.657, 10.181], [2.779, 5.827, 8.484], [5.842, 5.8, 6.292], [6.678, 1.872, 8.374], [9.803, 2.257, 8.052], [6.895, 0.259, 6.049], [4.589, 8.894, 9.508], [4.407, 4.149, 16.58], [10.319, 3.766, 11.766], [10.271, 7.116, 8.264], [10.006, 3.238, 6.733], [1.798, 0.238, 12.364], [5.469, 1.709, 18.07], [5.298, 10.439, 6.051], [5.117, 5.77, 10.154], [5.987, 2.391, 11.509], [10.113, 4.796, 7.179], [2.876, 5.554, 6.885], [8.895, 7.682, 8.922], [6.678, 2.297, 10.0], [6.377, 3.689, 12.558], [5.092, 9.977, 10.603], [8.875, 9.028, 11.685], [8.717, 3.742, 11.88], [8.03, 8.326, 7.718], [4.39, 2.504, 11.829], [1.516, 6.285, 6.3], [4.884, 9.614, 13.13], [0.48, 0.89, 11.758], [4.183, 9.732, 8.216], [6.484, 1.033, 12.25], [0.881, 2.665, 6.084], [4.234, 6.1, 6.161], [9.25, 8.685, 10.156], [5.236, 5.922, 14.872], [4.181, 0.77, 15.879], [3.5, 6.198, 9.983], [3.01, 3.944, 6.691], [10.464, 6.344, 6.84], [6.355, 4.455, 5.477], [4.367, 0.51, 7.254], [2.267, 4.466, 17.896], [0.333, 1.01, 10.154], [6.3, 6.454, 9.234], [2.219, 2.569, 7.003], [7.271, 3.165, 5.891], [0.367, 2.362, 9.266], [5.869, 8.002, 9.117], [9.401, 7.14, 5.834], [5.075, 1.674, 8.157], [7.441, 1.854, 19.977], [9.217, 9.998, 23.325], [3.958, 1.886, 20.132], [7.074, 4.881, 16.571], [5.717, 8.535, 21.932], [0.458, 3.086, 18.458], [2.217, 0.758, 21.745], [2.218, 3.283, 21.933], [7.468, 0.792, 23.701], [5.654, 5.815, 19.636], [2.255, 7.252, 18.095], [3.203, 2.908, 14.36], [7.466, 7.416, 22.222], [3.966, 6.042, 23.693], [7.64, 7.863, 14.844], [2.367, 4.126, 15.774], [2.218, 10.0, 23.326], [3.968, 8.85, 23.753], [9.215, 0.752, 21.742], [5.688, 0.314, 19.696], [2.166, 10.354, 14.876], [7.33, 9.83, 20.101], [6.362, 9.895, 15.424], [9.436, 1.679, 18.254], [4.016, 3.206, 18.559], [3.968, 0.792, 23.696], [2.218, 8.533, 21.934], [7.485, 6.617, 19.941], [5.718, 6.009, 21.74], [2.16, 5.86, 19.542], [3.967, 2.167, 22.226], [9.217, 3.278, 21.937], [5.718, 4.752, 23.322], [7.464, 3.602, 23.752], [3.966, 7.418, 22.223], [9.099, 0.17, 19.628], [7.466, 8.85, 23.748], [3.976, 8.367, 18.264], [0.493, 4.634, 19.763], [0.469, 3.599, 23.752], [6.048, 4.03, 18.89], [5.718, 10.001, 23.325], [9.219, 8.529, 21.934], [0.465, 6.04, 23.702], [9.366, 5.921, 19.498], [5.562, 9.657, 17.925], [9.221, 6.002, 21.741], [2.187, 0.555, 19.592], [2.212, 6.006, 21.743], [3.968, 3.602, 23.751], [7.447, 1.248, 16.704], [9.143, 4.97, 16.199], [0.467, 7.413, 22.227], [1.798, 7.726, 13.03], [7.499, 2.663, 18.158], [0.39, 3.816, 16.251], [0.468, 8.849, 23.753], [7.467, 6.043, 23.693], [9.706, 6.514, 17.592], [2.217, 4.75, 23.325], [7.466, 2.165, 22.227], [3.845, 9.793, 19.796], [0.403, 7.159, 20.028], [0.468, 2.164, 22.226], [5.717, 3.284, 21.931], [10.338, 9.108, 15.751], [4.084, 7.186, 19.996], [0.662, 1.967, 20.145], [5.72, 0.758, 21.744], [9.218, 4.75, 23.325], [0.465, 0.79, 23.697], [2.444, 9.886, 17.62], [1.764, 6.073, 12.774], [2.259, 2.011, 18.1], [3.838, 4.687, 19.895], [8.342, 9.701, 16.187], [5.223, 6.508, 17.619], [5.784, 0.51, 16.666], [5.472, 8.204, 14.7], [9.371, 7.954, 12.806], [0.736, 9.179, 13.833], [0.384, 8.45, 17.814], [8.931, 9.315, 18.124], [0.331, 2.353, 12.436], [4.222, 4.363, 13.128], [2.533, 5.354, 14.239], [3.852, 8.601, 16.061], [3.486, 0.956, 13.535], [7.693, 5.922, 13.042], [0.544, 9.899, 19.538], [8.403, 3.874, 14.544], [8.979, 4.158, 18.25]]}, "structure_after_r2SCAN": {"cell_angstrom": [10.5, 10.5, 29.0], "elements": "O Si O O O O O O O O O O O Si Si Si O O Si Si O O O O Si Si O Si Si O Si O Si O O O O Si O Si Si O O O Si O O O O O Si O O O O O O O Si O Si O Si O O Si Si Si Si O O O O Hf O O O Hf O O O Hf O O Hf O O Hf Hf O O Hf O O O O Hf O O O O Hf Hf O Hf O Hf Hf O Hf O O O Hf O O Hf O O Hf O O O Hf Hf O Hf O O O O Hf Hf O O Hf O O O O O Hf O O Al O O Lu O Al Lu O Lu Lu O O Lu O O Lu O O O O", "tags": "10011000111011110011001000001110011011000111110101101001111000011100110012112122211122112221111112212122222121121222112122112111221221122111222111111111111111111111", "positions_angstrom": [[7.231, 9.052, 11.857], [8.002, 7.991, 6.133], [7.133, 3.147, 7.504], [7.906, 6.518, 9.586], [0.35, 5.079, 12.294], [8.863, 3.274, 5.596], [6.727, 7.056, 5.746], [1.797, 2.548, 8.583], [9.785, 6.082, 14.569], [2.944, 5.511, 11.343], [3.484, 7.836, 10.013], [3.029, 1.208, 6.669], [9.662, 10.329, 12.172], [5.903, 9.979, 11.936], [7.817, 4.247, 12.874], [5.573, 5.114, 16.068], [7.755, 9.486, 5.471], [6.931, 1.698, 5.247], [8.642, 6.838, 13.767], [3.153, 9.87, 15.852], [6.109, 5.636, 7.879], [7.339, 0.576, 7.607], [0.207, 3.696, 10.102], [2.779, 5.827, 8.484], [5.842, 5.8, 6.292], [6.678, 1.872, 8.374], [9.803, 2.257, 8.052], [6.895, 0.259, 6.049], [4.608, 8.887, 9.487], [4.44, 3.915, 16.266], [10.255, 3.785, 11.644], [10.271, 7.116, 8.264], [10.006, 3.238, 6.733], [1.706, 0.25, 12.22], [5.523, 1.444, 17.726], [5.298, 10.439, 6.051], [5.132, 5.776, 10.162], [5.946, 2.312, 11.429], [10.113, 4.796, 7.179], [2.876, 5.554, 6.885], [8.895, 7.682, 8.922], [6.736, 2.203, 9.983], [6.336, 3.636, 12.397], [5.151, 10.015, 10.505], [8.826, 9.011, 11.645], [8.649, 3.782, 11.572], [8.03, 8.326, 7.718], [4.35, 2.432, 11.637], [1.516, 6.285, 6.3], [4.775, 9.448, 12.937], [0.359, 0.91, 11.706], [4.183, 9.732, 8.216], [6.396, 0.986, 12.27], [0.881, 2.665, 6.084], [4.234, 6.1, 6.161], [9.227, 8.725, 10.114], [5.278, 5.671, 14.541], [4.224, 0.568, 15.565], [3.512, 6.192, 9.963], [3.01, 3.944, 6.691], [10.464, 6.344, 6.84], [6.355, 4.455, 5.477], [4.367, 0.51, 7.254], [2.304, 4.2, 17.601], [0.225, 1.015, 10.105], [6.313, 6.449, 9.236], [2.219, 2.569, 7.003], [7.271, 3.165, 5.891], [0.366, 2.365, 9.246], [5.878, 7.99, 9.086], [9.401, 7.14, 5.834], [5.075, 1.674, 8.157], [7.485, 1.55, 19.635], [9.266, 9.648, 22.973], [4.002, 1.569, 19.774], [7.103, 4.605, 16.249], [5.766, 8.185, 21.58], [0.487, 2.779, 18.14], [2.266, 0.408, 21.393], [2.266, 2.933, 21.581], [7.516, 0.442, 23.349], [5.704, 5.526, 19.3], [2.325, 6.964, 17.742], [3.166, 2.798, 14.103], [7.515, 7.066, 21.87], [4.014, 5.692, 23.341], [7.674, 7.612, 14.772], [2.341, 3.952, 15.542], [2.266, 9.65, 22.974], [4.017, 8.5, 23.401], [9.264, 0.402, 21.39], [5.748, 0.011, 19.339], [2.146, 10.251, 14.674], [7.379, 9.534, 19.734], [6.427, 9.741, 14.998], [9.472, 1.396, 17.905], [4.066, 2.915, 18.235], [4.016, 0.442, 23.344], [2.266, 8.183, 21.582], [7.532, 6.311, 19.613], [5.766, 5.659, 21.388], [2.211, 5.57, 19.21], [4.016, 1.817, 21.874], [9.266, 2.928, 21.585], [5.766, 4.401, 22.97], [7.513, 3.252, 23.4], [4.014, 7.068, 21.871], [9.16, -0.115, 19.293], [7.515, 8.5, 23.396], [4.034, 8.078, 17.918], [0.542, 4.32, 19.435], [0.517, 3.249, 23.4], [6.092, 3.753, 18.554], [5.767, 9.651, 22.973], [9.267, 8.179, 21.582], [0.513, 5.69, 23.35], [9.414, 5.606, 19.183], [5.618, 9.4, 17.52], [9.269, 5.652, 21.389], [2.245, 0.247, 19.251], [2.26, 5.656, 21.391], [4.016, 3.251, 23.399], [7.497, 1.024, 16.352], [9.172, 4.73, 15.926], [0.515, 7.063, 21.875], [1.831, 7.676, 12.793], [7.534, 2.394, 17.835], [0.394, 3.555, 15.967], [0.516, 8.499, 23.401], [7.515, 5.693, 23.341], [9.761, 6.238, 17.287], [2.265, 4.4, 22.973], [7.515, 1.815, 21.875], [3.918, 9.477, 19.452], [0.462, 6.842, 19.68], [0.516, 1.814, 21.874], [5.766, 2.934, 21.579], [10.367, 8.884, 15.485], [4.131, 6.88, 19.642], [0.689, 1.629, 19.793], [5.768, 0.408, 21.392], [9.266, 4.4, 22.973], [0.514, 0.44, 23.345], [2.51, 9.623, 17.325], [1.73, 6.018, 12.673], [2.298, 1.739, 17.757], [3.892, 4.388, 19.563], [8.383, 9.485, 15.917], [5.284, 6.269, 17.263], [5.842, 0.289, 16.299], [5.522, 8.002, 14.426], [9.364, 7.901, 12.697], [0.743, 9.106, 13.607], [0.432, 8.151, 17.513], [8.988, 9.031, 17.818], [0.187, 2.37, 12.365], [4.19, 4.312, 12.956], [2.508, 5.28, 14.096], [3.866, 8.393, 15.704], [3.465, 0.855, 13.339], [7.694, 5.875, 12.836], [0.604, 9.592, 19.206], [8.452, 3.721, 14.219], [9.003, 3.885, 17.946]]}, "run_times": ["melt and quench of 2 cells with the learned potential PET-MAD, 64 runs (164 atoms): 2,341 to 5,345 s each on 4 vCPUs (AMD EPYC, Intel Xeon).", "r²SCAN relaxation, 128 runs (164 atoms): 129 to 1,800 s each on 16 vCPUs (AMD EPYC, Intel Xeon).", "HSE06 single point, 4 runs (164 atoms): 453 to 1,175 s each on 16 vCPUs (AMD EPYC, Intel Xeon)."]}